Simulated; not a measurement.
{"formula": "CrH", "space_group": "P6_3/mmc", "property": "relaxed structure and ground state", "method": {"name": "PBE+D3", "program": "dft", "in_general": "The crystal is relaxed with density functional theory in a plane-wave PAW code, using PBE+D3, with spin. That is PBE, a GGA functional, with the D3(BJ) correction for dispersion forces. DFT starts from a learned potential's guess (PET-MAD or PET-OMat) where that lies near the starting structure, and from the starting structure too where the guess goes far. A few collinear magnetic orders are tried wherever a moment survives, and the relaxation keeps the starting symmetry unless such an order lowers it. All this is at 0 K, for perfectly ordered crystals, without zero-point energy, spin–orbit coupling or a Hubbard U."}, "values": {"volume_Å3_per_atom": 6.52, "density_g_per_cm3": 6.75, "formation_energy_eV_per_atom": -0.083, "band_gap_eV": 0.0, "magnetic_order": "none"}, "structure": {"cell": {"a": 2.645, "c": 4.301}, "sites": [["Cr", "2c", "1/3", "2/3", 0.25], ["H", "2a", 0, 0, 0]], "relaxed_in": "PBE+D3", "starting_structure": "a calculated one from the Alexandria database", "before_relaxation": {"space_group": "P6_3/mmc", "cell": {"a": 2.67, "c": 4.35}, "sites": [["Cr", "2c", "1/3", "2/3", 0.25], ["H", "2a", 0, 0, 0]]}}, "notes_on_the_results": {"notes": ["Relaxed CrH: space group P6_3/mmc, 4 atoms in the primitive cell, 6.52 Å³ per atom, 6.75 g/cm³", "Neighbours: Cr has 6 H at 1.87 Å and 12 Cr (6 at 2.64 and 6 at 2.65 Å) [distorted CrH₆ trigonal prism]. H has 6 Cr at 1.87 Å.", "Formation energy: −0.083 eV per atom, from antiferromagnetic bcc Cr (space group Im-3m) and H₂ molecules.", "Magnetism: no moments. No lower state came from starting with parallel or opposed spins.", "Band gap (PBE+D3): none, so it is a metal. The density of states at the Fermi level, averaged over about 0.1 eV, is 0.51 per eV per atom."]}, "run_times": {"this_calculation": ["PBE+D3 single point, 20 runs: from 3 s (4 atoms, 486 k-points, spin-polarised) to 9 s (16 atoms, 384 k-points, spin-polarised, light settings) on 4 vCPUs (AMD EPYC), summing to 82 s.", "PBE+D3 single point (16 atoms, 384 k-points, spin-polarised, light settings): 9 s on 16 vCPUs (AMD EPYC).", "PBE+D3 relaxation, 2 runs (4 atoms, 7 steps): 4 s (1,764 k-points) and 9 s (10,000 k-points) on 4 vCPUs (AMD EPYC).", "PBE+D3 single point with band energies (4 atoms, 2,025 k-points, bands at 544 k-points): 3 s on 4 vCPUs (AMD EPYC).", "s-dftd3, D3 dispersion energies at several volumes (4 atoms): 1 s on 4 vCPUs (Intel Xeon).", "Together these used 9.0 vCPU-minutes."]}}